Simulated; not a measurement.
{"formula": "Ga2GePo", "space_group": "I-42d", "property": "optical response and colour of a metal", "method": {"name": "r²SCAN+rVV10", "program": "dft", "known_error": "In our tests on 21 metals, its reflectance near 633 nm missed the measured one by 4 percentage points in the median, but by 19 to 28 in copper, TiN and AuAl₂, and in an earlier test by 38 in VN."}, "notes": ["The spectrum is that of independent particles, without local fields or spin–orbit coupling. The free electrons' damping isn't calculated, but taken as 0.1 eV. The transitions between bands are smeared by 0.1 eV, and their lifetimes, which would smooth peaks and dips, are left out.", "A reflectance is a flat surface's at normal incidence, and the colour is that of its mirror reflection in daylight. They and ε are means over polarisations. The film is free-standing and has that mean ε, and the sunlight is AM1.5G. The sphere is far smaller than the wavelength, and a value for a range is a mean over photon energy. The dip is the lowest clear local minimum from 390 to 750 nm, and its place is only rough.", "The remaining notes are on the crystal's structure and ground state.", "Nearly all the compounds of Po from which the hull is built are copies of like elements' compounds, so a missing competing phase is likelier than usual."], "caution": "Some of these results are doubtful; see the notes after them.", "structure": {"cell": {"a": 6.04, "c": 12.055}, "sites": [["Ga", "8d", 0.1952, 0.25, 0.125], ["Ge", "4a", 0, 0, 0], ["Po", "4b", 0, 0, 0.5]], "relaxed_in": "r²SCAN+rVV10", "starting_structure": "a guess, made by putting other elements into another crystal's structure, with its cell estimated from like compounds, by learned potentials and a fit to DFT's volumes"}, "values": {"unscreened_plasma_energy_of_free_electrons_eV": null, "polarisation_of_plasmon_and_onset": "none, as they are those of the mean ε", "lowest_plasmon_eV": null, "interband_onset_eV": null, "reflectance_percent": {"450 nm": 41, "550 nm": 42, "633 nm": 45, "650 nm": 46}, "permittivity_at_633_nm": {"ε1": 11, "ε2": 16}, "dip_in_reflectance": {"wavelength_nm": 490, "reflectance_percent": 40}, "interband_ε2": {"0.5 eV": 2.4, "0.75 eV": 2.6, "1 eV": 3.0, "1.25 eV": 3.9, "1.5 eV": 11, "2 eV": 16, "3 eV": 14, "5 eV": 9.4}, "colour_CIELAB": {"L*": 71, "a*": 3, "b*": 2, "C*": 3}, "sunlight_absorbed_by_an_opaque_piece_percent": 56, "daylight_through_a_10_nm_film_percent": 30, "width_of_hyperbolic_range_eV": 0.0, "absorption_of_a_small_sphere_in_water_um2_per_um3": {"400 to 700 nm": 9.0, "700 to 1350 nm": 1.6}, "mean_interband_ε2_from_800_to_2500_nm": 4.1}, "ground_state": {"method": "r²SCAN+rVV10", "program": "dft", "energy_above_hull_meV_per_atom": 6, "magnetic_order": "none"}, "notes_on_the_results": {"notes": ["In this method it is a semimetal, whose few free carriers depend on how the Fermi level is smeared. Their plasma energy comes out about 0.2 eV, which is too rough to count as a value, and the plasmon gets none either.", "Up to 8 eV, the mean ε₂ of the transitions between bands has local peaks of 21 at 1.7 eV and 23 at 3.8 eV. It is already over 1 at 0.3 eV, the lowest energy that is looked at, so no onset is given.", "The absorption of a small sphere of it in water has no strong, clear peak between 0.5 and 5 eV, but rises to 56 μm² per μm³ by 5 eV. The sphere's plasmon needs ε₁ near −3.5 and a small ε₂.", "From 3.84 eV to 3.90 eV, ε₁ is negative for one polarisation and positive for another. But to count as hyperbolic it has to be larger in size than ε₂ in both, and no such range is 0.05 eV wide. Within that stretch it comes nearest at 3.88 eV, where ε is 1.2 + 24i across c and −0.99 + 21i along c.", "The remaining notes are on the crystal's structure and ground state.", "The ground state's bands, in r²SCAN+rVV10, touch or overlap only slightly, and that functional can close a real gap."]}, "run_times": {"this_property": ["r²SCAN+rVV10 single point with independent-particle optics (8 atoms, 245 k-points, 61 empty bands, k·p interpolation between the k-points): 41 min on 4 vCPUs (Intel Xeon)."]}}